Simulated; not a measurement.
{"material": "amorphous Y₅₅Hf₂₀Zr₂₀Si₅ oxide", "nominal_atomic_percent": {"Hf": 7.34, "O": 63.3, "Si": 1.83, "Y": 20.18, "Zr": 7.34}, "how_its_cells_were_made": "The learned potential PET-MAD-S 1.6 cooled 6 melts of about 99 atoms (starting temperature 3700 to 4100 K) at 82 to 270 K/ps, with its pressure corrected to DFT's, to 45% of their starting temperature, and then to 300 K in a few ps. VASP, in r²SCAN+rVV10 without spin, then relaxed each glass's atoms and volume at 0 K. Springs kept the hot anions from pairing. So fast a quench leaves more disorder than a real glass has, and the composition may really crystallise or unmix.", "cell": "Number 4 of 6. One cell's values scatter about the glass's.", "atoms_in_the_cell": {"Hf": 7, "O": 62, "Si": 2, "Y": 20, "Zr": 7}, "structure": {"method": "A learned potential's quench, last relaxed in r²SCAN+rVV10 by our DFT code.", "cubic_cell_side_angstrom": 10.767, "positions_angstrom": {"Hf": [[5.05, 10.35, 7.35], [9.0, 7.26, 3.21], [9.86, 4.58, 5.65], [8.0, 10.42, 1.69], [3.36, 2.17, 5.91], [5.45, 3.75, 0.77], [7.61, 10.2, 5.5]], "O": [[7.92, 4.41, 4.86], [5.32, 3.29, 6.05], [9.36, 8.93, 2.09], [5.11, 5.48, 1.75], [8.05, 5.82, 2.28], [2.02, 9.04, 1.96], [9.34, 1.91, 8.9], [9.21, 5.96, 10.48], [3.54, 3.18, 7.83], [6.38, 7.05, 4.32], [4.42, 0.51, 5.49], [3.78, 8.73, 7.64], [6.28, 0.65, 1.4], [1.32, 1.15, 1.72], [6.26, 3.27, 2.68], [1.42, 2.69, 6.81], [3.21, 0.05, 10.68], [9.45, 0.11, 6.12], [3.91, 3.0, 4.08], [8.5, 0.14, 10.62], [7.08, 8.75, 0.75], [6.51, 8.93, 6.73], [9.9, 8.61, 9.92], [5.57, 5.23, 9.88], [7.13, 3.35, 8.15], [9.01, 5.42, 7.33], [9.88, 6.46, 4.81], [2.13, 5.02, 2.1], [10.72, 3.78, 3.8], [4.2, 8.56, 5.04], [7.42, 1.16, 4.42], [7.2, 7.3, 8.99], [4.69, 8.19, 2.5], [2.28, 3.84, 10.01], [9.22, 1.22, 2.29], [5.81, 5.86, 6.97], [0.21, 4.77, 8.93], [9.65, 2.63, 6.12], [7.42, 3.36, 0.25], [1.2, 7.93, 7.47], [0.93, 10.13, 0.13], [3.42, 5.92, 4.73], [4.29, 7.86, 10.55], [10.76, 6.75, 2.28], [10.08, 3.39, 0.69], [5.15, 2.6, 9.69], [3.53, 0.67, 8.06], [6.34, 9.7, 3.81], [6.87, 0.67, 7.19], [9.21, 8.34, 7.31], [1.19, 1.31, 9.21], [1.92, 1.43, 4.55], [3.32, 5.89, 7.85], [1.04, 5.3, 6.2], [5.86, 10.22, 9.29], [0.34, 10.05, 4.23], [8.68, 8.66, 4.78], [1.38, 7.06, 10.61], [3.83, 2.6, 1.1], [1.55, 7.95, 4.92], [3.57, 0.12, 2.4], [0.97, 10.45, 7.01]], "Si": [[2.21, 10.59, 1.26], [5.41, 8.32, 3.94]], "Y": [[7.62, 6.94, 6.38], [10.41, 1.32, 0.13], [8.0, 9.23, 9.05], [1.25, 5.88, 3.95], [5.43, 4.87, 4.18], [8.5, 3.58, 2.32], [5.04, 9.69, 0.71], [2.3, 2.86, 2.68], [10.34, 6.92, 8.61], [3.4, 6.82, 1.39], [7.03, 1.5, 9.52], [10.42, 1.29, 4.21], [8.86, 4.14, 9.33], [7.39, 2.59, 6.09], [2.03, 9.78, 8.79], [2.53, 9.96, 4.14], [7.14, 6.57, 0.37], [5.05, 7.22, 8.69], [5.38, 1.29, 3.32], [0.63, 5.05, 0.42]], "Zr": [[1.88, 4.43, 7.92], [10.75, 1.43, 7.48], [0.19, 8.35, 0.85], [5.31, 4.2, 8.02], [2.93, 7.24, 6.24], [10.67, 8.98, 5.94], [3.17, 2.06, 9.77]]}}, "density": {"method": "The volume that VASP's r²SCAN+rVV10 gave after the learned potential's quench.", "known_error": "It was 4% from the measured density (root mean square) in 45 oxide glasses and dense films.", "g_per_cm3": 6.27}, "thermal_conductivity": {"method": "Calculated by the harmonic theory of Allen and Feldman, in r²SCAN+rVV10 without spin, by our plane-wave PAW DFT code. That relaxed the cell's atoms again at its volume, to 0.003 eV/Å, and found its force constants by perturbation theory, at 500 eV and Γ. They were interpolated to 4×4×4 wavevectors, with the long-ranged forces of the Born charges. A mode's diffusivity sums its couplings to the others by the heat flux, and we gave that sum's delta function a Gaussian's standard deviation of 1.1 meV, which is four spacings of the lower half of the modes. The modes have Bose–Einstein statistics, and the structure is frozen at every temperature. Anharmonicity, the long free paths of sound waves, any electrons' heat and a film's interfaces are left out.", "known_error": "It usually reads low, and it failed its check on films. For about 55 bulk oxide glasses at room temperature, it gave a median 0.8 of the measured value, and 0.65 to 1.1 for eight in ten. About a quarter of those were measured as diffusivities, which we multiplied by our own heat capacities. For 19 oxide and nitride films the median was 0.8 too, but that range was 0.5 to 1.6, and it predicted the changes between one laboratory's films no better than assuming none. In–Zn and In–Ga–Zn oxides read 0.45 to 0.75, and no oxide of Hf or Zr could be checked. Other temperatures are nearly unchecked, and the cold values can be much lower still, as Si₃N₄'s was at 100 K.", "at_300_k_w_per_m_k": 0.968, "along_x_y_and_z_at_300_k_w_per_m_k": [1.01, 0.943, 0.956], "by_temperature_w_per_m_k": {"100 K": 0.5, "150 K": 0.688, "200 K": 0.818, "250 K": 0.907, "300 K": 0.968, "400 K": 1.04, "500 K": 1.08, "600 K": 1.1}}, "dielectric_response": {"method": "Perturbation theory in r²SCAN+rVV10 by our DFT code, on a shifted 2×2×2 mesh, with the ions' part from the harmonic modes at Γ. One soft mode can dominate that part in a cell.", "known_error": "These weren't themselves checked against measurements. In 356 oxide cells both constants were a median 2% above those of a method in VASP, whose static constant erred by about 25% against measured oxides. That one was 1.6 to 1.8 times too high for five of nine films with much La or Zr, and only 0.4 to 0.6 of the four highest measured constants, those of Nb₂O₅, SrTa₂O₆, LaLuO₃ and a bismuth borate.", "electronic_dielectric_constant": 4.25, "static_dielectric_constant": 25.6, "mean_born_charges_e": {"Hf": 4.81, "O": -2.45, "Si": 3.5, "Y": 3.85, "Zr": 4.91}}, "notes_on_the_results": {"remarks": ["1 of the 6 melts showed Bragg peaks at first, and ended amorphous only when cooled again, faster."]}, "run_times": ["r²SCAN+rVV10 relaxation, perturbation theory with a field and Allen–Feldman sums in our DFT code (98 atoms): 698 s on 16 vCPUs (AMD EPYC)."]}